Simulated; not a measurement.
{"formula": "AcRhRuO6", "space_group": "P312", "property": "Mössbauer parameters", "of": {"nucleus": "99Ru"}, "method": {"name": "r²SCAN", "program": "dft", "known_error": "In our tests its isomer shifts missed 11 measured ones by 0.06 mm/s on average, of a range of 1.9."}, "notes": ["The parameters are for atoms at rest. Velocities are for the γ ray of 89.4 keV. The coupling is eQVzz, for the excited level's tabulated quadrupole moment Q of +231 mb (Stone, IAEA, INDC(NDS)-0833, 2021).", "The hyperfine field rests on the calculated magnetic order, leaves out its orbital and dipolar parts, which can be as large, and isn't given as a value. In our tests on two oxides, with parallel spins, it was 0.9 and 2.9 times the measured one.", "The isomer shift is against Ru metal, from the density at the nucleus by a straight line that is fitted to the measured shifts of 11 sites. Four of those are complex ions, which we calculated in salts of our own choice. We haven't compared this nucleus's calculated couplings with measured ones.", "The gradients are those of the magnetic state, whose order, uneven filling of the orbitals or slight distortion can give a site a gradient or an asymmetry that the structure's symmetry forbids.", "The gradient at Ru depends on how its open d shell is filled, which spin–orbit coupling, left out here, can change. In our tests on four salts of Fe with nearly degenerate d orbitals, the splittings were mostly 1.6 to 3 times too large.", "The remaining notes are on the crystal's structure and ground state.", "Without a U, r²SCAN can turn an insulating oxide or halide with moments into a metal.", "The magnetic orders were compared without spin–orbit coupling, which is strong on Rh and Ru, and can change which is lowest.", "r²SCAN can give a metal moments that are too large, or that the real one lacks, and can choose the wrong order."], "caution": "The crystal's structure or ground state is in some doubt; see the notes after the results.", "structure": {"cell": {"a": 5.236, "c": 5.288}, "sites": [["Rh", "1a", 0, 0, 0], ["Ac", "1d", "1/3", "2/3", 0.5], ["Ru", "1e", "2/3", "1/3", 0], ["O", "6l", 0.3394, 0.0469, 0.7959]], "relaxed_in": "r²SCAN", "starting_structure": "a calculated one from the Alexandria database"}, "values": {"sites": {"Ru": {"isomer_shift_mm_per_s": 0.07, "quadrupole_coupling_mm_per_s": 0.33, "Vzz_1e21_V_per_m2": 4.28, "asymmetry": 0.46, "Vzz_axis": "at 70° to its shortest bond (to O)", "contact_hyperfine_field_T": null}}}, "ground_state": {"method": "r²SCAN", "program": "dft", "energy_above_hull_meV_per_atom": 23, "magnetic_order": "ferrimagnetic", "kind_of_order_is_decided_in_this_method": false}, "notes_on_the_results": {"notes": ["At Ru the calculation gives a contact hyperfine field of −43.3 T, counted as positive along the crystal's net spin moment.", "By Löwdin's projections, Ru's d orbitals hold 5.97 electrons, and dxy + dx²−y² − (dxz + dyz)/2 − dz² is +0.05, with z along the axis of Vzz. These counts move charge from anions to cations, so they compare only between sites with like neighbours, and to about 0.03 electron. A positive imbalance makes Vzz more positive, but uneven p orbitals, which aren't counted, often outweigh it.", "The remaining notes are on the crystal's structure and ground state.", "The magnetic order is undecided, since the lowest states are too close to rank with confidence.", "A distortion to a lower symmetry strains the crystal by up to 1.2% and shifts atoms by up to 0.04 Å, which is averaged out in the structure that is given."]}, "run_times": {"this_property": ["r²SCAN single point with electric field gradients, 2 runs (9 atoms, spin-polarised): 2.4 min (1,536 k-points) and 3.5 min (3,072 k-points) on 16 vCPUs (Intel Xeon).", "r²SCAN single point (9 atoms, 720 k-points, spin-polarised): 2.3 min on 16 vCPUs (Intel Xeon).", "Together these used 2.2 vCPU-hours."]}}